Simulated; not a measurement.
{"material": "amorphous SiO₂/largely crystalline HfO₂ with an oxide layer of 50% Ge and 50% Tl", "family": "dipole layers between amorphous silica and largely crystalline hafnia", "design": {"dopant": "Tl", "codopant": "Ge", "share": 50}, "added_cations_1e14_per_cm2": {"Ge": 3.63, "Tl": 3.63}, "method": "Learned potentials made this structure. NEP89 quenched the two films, and PET-MAD relaxed them, and then, with every mass set to 25 u, melted the middle of the stack at 5000 K, held it at 3200 K for 4.5 ps, cooled it to 1400 K in 9 ps and then to 100 K, and relaxed it. r²SCAN at 500 eV (PAW, Γ point, dipole correction) then relaxed it for up to 12 steps, towards 0.12 eV/Å. Atoms tagged 0 stayed where the potentials put them, and those tagged 2 moved as one body. The undoped stacks' and crystalline oxides' values were calculated beforehand in the DFT code, with the same PAW files. A threshold shift is the vacuum step of a blank, which is the same stack with a layer of HfO₂, less this stack's.", "check_against_measurements": "This method missed its check: for six elements, differences between mean shifts were 0.32 V off, where 0.25 was allowed and predicting no change gives 0.44. That supports a large change's direction, and not its size. The other quantities are unchecked. No measured shift was compared for Ge. No measured shift was compared for Tl.", "limits": "There is no silicon channel, gate metal or fixed charge, and the layer was put at the interface by hand. The potentials have no explicit long-range electrostatics. PET-MAD's energies favour large dipoles more than r²SCAN's do, so it probably exaggerates differences between layers. The slab's free faces can set its gap. The melt's height is fixed by an assumed volume for each oxide, which the added thickness mostly repeats.", "note": "This is one small glass. Its step scatters from glass to glass by 0.6 to 1.2 V, depending on the layer, so only the mean of many is a prediction. A state's shares are as the DFT code divides it among the atoms, and another division would give other shares.", "zero_of_the_shifts": "The blank only adds HfO₂ to HfO₂, which should shift nothing, yet its vacuum step lies 0.26 ± 0.05 V from that of the stack with no layer, for an unknown cause. So the zero of these shifts is unsure by about that much, and those from the blank were mostly more negative than the measured ones.", "threshold_shift_of_all_cells_V": {"mean": -0.809, "standard_error": 0.084, "cells": 128, "mean_from_the_stack_with_no_layer": -0.544}, "r2SCAN": {"vacuum_step_hafnia_less_silica_eV": -1.067, "slab_gap_eV": 3.307, "highest_filled_state_shares": {"O": 0.73, "Si": 0.03, "Hf": 0.0, "Ge": 0.0, "Tl": 0.24}, "lowest_empty_state_shares": {"O": 0.51, "Si": 0.02, "Hf": 0.23, "Ge": 0.21, "Tl": 0.04}, "threshold_shift_V": -0.272, "largest_force_left_eV_per_angstrom": 0.079, "dopants": {"Ge": {"effective_coordination_number": 3.91, "oxygen_bond_angstrom": 1.765, "share_of_its_oxygens_on_Si": 0.14, "share_of_its_oxygens_on_Hf": 0.71}, "Tl": {"effective_coordination_number": 2.39, "oxygen_bond_angstrom": 2.508, "share_of_its_oxygens_on_Si": 0.6, "share_of_its_oxygens_on_Hf": 0.3}}, "Si_O_Si_bridges": 47, "oxygens_on_one_Si": 3, "O_O_bonds": 0}, "structure_from_the_learned_potentials": {"cell_angstrom": [10.5, 10.5, 30.0], "elements": "O Si O O O O Si O O O Si O O O Si O O Si O Si O Si O O O Si O Si Si O Si Si O O O O Si O O O O O Si O O O O O Si Si Si Si O O O O O O O O Si O O Si Si Si O O Si O Si O Hf O O O Hf Hf Hf O O O Hf Hf O O O Hf Hf O O Hf O O O O Hf O O Hf Hf Hf O O O O O O Hf O Hf O O O O O Hf O Hf Hf O Hf O Hf O O O O O O Hf O Hf O O O O O Hf Hf O O O O Ge O O Tl Tl O O Ge Ge O O Tl Tl O O Ge O O", "tags": "101011110110010110111010100010111101110000100001001010100100000101101100222222211122122112121111122112221122211121212121212121212211221212111211111111111111111111", "positions_angstrom": [[7.45, 2.598, 13.986], [9.276, 6.598, 9.203], [1.39, 10.145, 10.646], [2.996, 5.014, 5.486], [8.136, 2.428, 11.456], [8.44, 8.128, 12.717], [0.119, 4.784, 12.841], [9.963, 10.363, 12.467], [1.563, 6.036, 7.217], [8.698, 6.407, 10.682], [0.179, 0.575, 11.185], [9.256, 2.443, 7.77], [2.486, 1.594, 9.21], [7.779, 10.401, 14.004], [8.118, 1.306, 7.659], [9.566, 0.722, 10.04], [4.277, 5.238, 12.654], [5.619, 5.34, 8.757], [3.505, 0.716, 11.612], [2.809, 0.332, 10.215], [9.802, 3.49, 13.412], [3.418, 9.474, 7.74], [3.488, 2.805, 13.248], [8.483, 7.932, 8.684], [5.589, 1.135, 13.012], [4.455, 5.193, 6.189], [5.246, 6.572, 5.826], [1.819, 4.564, 6.553], [6.742, 1.176, 14.126], [4.248, 5.209, 7.846], [3.981, 1.286, 13.036], [1.097, 3.457, 10.581], [1.692, 4.787, 13.336], [0.161, 4.604, 11.239], [0.328, 7.123, 9.149], [4.132, 7.504, 11.309], [8.446, 9.713, 12.626], [2.612, 3.9, 11.005], [0.644, 3.569, 9.057], [4.739, 2.2, 7.903], [10.146, 8.079, 6.775], [4.772, 8.794, 7.164], [8.19, 6.464, 12.234], [6.522, 4.073, 8.238], [7.016, 1.912, 6.625], [3.622, 9.763, 9.342], [6.17, 6.789, 8.284], [7.556, 10.342, 11.402], [5.922, 2.996, 7.147], [5.887, 7.631, 6.911], [8.05, 1.11, 10.503], [8.675, 8.676, 7.259], [3.539, 0.43, 14.368], [8.685, 10.321, 7.308], [0.818, 2.055, 11.389], [0.257, 4.085, 6.45], [2.465, 3.141, 7.074], [9.779, 6.144, 13.14], [2.119, 8.528, 7.593], [7.323, 1.287, 9.074], [10.026, 3.853, 7.904], [3.101, 0.407, 7.007], [5.366, 3.873, 5.887], [5.069, 6.276, 11.595], [0.922, 7.451, 7.656], [8.274, 3.351, 12.811], [7.766, 4.83, 12.528], [9.201, 5.213, 8.304], [3.049, 4.207, 12.559], [5.424, 5.288, 10.331], [3.167, 1.871, 7.755], [7.318, 8.254, 6.421], [9.661, 2.395, 22.985], [8.306, 9.398, 24.445], [3.056, 5.894, 24.455], [8.306, 5.894, 24.446], [9.674, 5.893, 22.978], [7.005, 4.142, 24.084], [9.674, 9.396, 22.976], [6.934, 5.717, 20.69], [6.813, 0.912, 18.577], [6.874, 9.592, 20.407], [1.759, 7.644, 24.085], [7.011, 7.645, 24.076], [1.543, 5.994, 20.722], [8.248, 0.658, 22.495], [5.856, 2.396, 24.513], [0.172, 5.861, 19.196], [7.777, 7.666, 20.444], [2.998, 4.137, 22.504], [9.514, 9.525, 17.213], [1.752, 0.646, 24.092], [8.618, 7.099, 18.587], [4.12, 9.363, 20.842], [0.926, 7.697, 18.793], [9.402, 1.037, 18.727], [5.257, 9.332, 18.892], [0.604, 2.395, 24.514], [5.527, 4.142, 22.7], [5.447, 2.402, 19.343], [2.758, 4.277, 20.247], [4.422, 5.895, 22.982], [0.278, 4.142, 22.702], [5.866, 5.9, 24.505], [2.012, 2.285, 19.521], [9.365, 2.41, 20.927], [3.01, 7.647, 22.5], [5.526, 0.649, 22.7], [4.41, 2.396, 22.991], [3.707, 7.915, 18.731], [2.876, 0.566, 20.442], [4.085, 5.893, 20.718], [5.867, 9.393, 24.506], [4.236, 4.035, 18.874], [5.537, 7.646, 22.688], [9.42, 5.807, 20.808], [7.005, 0.647, 24.084], [6.818, 2.325, 20.792], [4.421, 9.396, 22.984], [0.135, 9.553, 18.88], [3.048, 2.398, 24.473], [2.631, 7.73, 20.387], [8.249, 4.136, 22.496], [8.132, 4.041, 20.409], [0.615, 5.898, 24.509], [1.571, 9.519, 20.529], [3.055, 9.398, 24.456], [4.085, 2.433, 20.921], [0.278, 0.649, 22.701], [2.997, 0.658, 22.506], [5.56, 5.624, 19.16], [6.038, 7.576, 19.51], [1.753, 4.142, 24.091], [8.298, 2.396, 24.464], [3.504, 1.968, 16.779], [0.289, 7.645, 22.692], [8.546, 2.125, 16.535], [8.261, 7.647, 22.491], [8.083, 0.743, 20.406], [7.985, 0.259, 17.076], [9.381, 9.395, 20.559], [0.614, 9.392, 24.508], [6.75, 3.947, 18.87], [6.826, 9.018, 17.423], [9.673, 2.599, 17.759], [4.339, 9.659, 16.871], [4.312, 0.69, 19.062], [10.158, 6.337, 15.642], [1.905, 7.701, 11.882], [0.727, 2.556, 16.96], [8.059, 7.219, 15.62], [4.29, 0.594, 15.965], [2.055, 1.817, 17.798], [6.084, 0.954, 15.636], [6.061, 6.258, 17.295], [2.858, 7.693, 16.54], [5.861, 7.803, 14.463], [1.714, 0.129, 18.173], [9.448, 4.078, 18.683], [7.439, 7.339, 17.222], [6.495, 6.795, 12.24], [1.634, 4.72, 18.621]]}, "structure_after_r2SCAN": {"cell_angstrom": [10.5, 10.5, 30.0], "elements": "O Si O O O O Si O O O Si O O O Si O O Si O Si O Si O O O Si O Si Si O Si Si O O O O Si O O O O O Si O O O O O Si Si Si Si O O O O O O O O Si O O Si Si Si O O Si O Si O Hf O O O Hf Hf Hf O O O Hf Hf O O O Hf Hf O O Hf O O O O Hf O O Hf Hf Hf O O O O O O Hf O Hf O O O O O Hf O Hf Hf O Hf O Hf O O O O O O Hf O Hf O O O O O Hf Hf O O O O Ge O O Tl Tl O O Ge Ge O O Tl Tl O O Ge O O", "tags": "101011110110010110111010100010111101110000100001001010100100000101101100222222211122122112121111122112221122211121212121212121212211221212111211111111111111111111", "positions_angstrom": [[7.365, 2.588, 13.968], [9.276, 6.598, 9.203], [1.376, 10.119, 10.634], [2.996, 5.014, 5.486], [8.14, 2.346, 11.476], [8.431, 8.116, 12.747], [0.063, 4.752, 12.875], [9.93, 10.345, 12.457], [1.563, 6.036, 7.217], [8.684, 6.417, 10.673], [0.159, 0.544, 11.171], [9.256, 2.443, 7.77], [2.486, 1.594, 9.21], [7.736, 10.402, 13.973], [8.118, 1.306, 7.659], [9.55, 0.657, 10.02], [4.253, 5.195, 12.661], [5.619, 5.34, 8.757], [3.469, 0.719, 11.59], [2.786, 0.325, 10.201], [9.755, 3.447, 13.425], [3.418, 9.474, 7.74], [3.436, 2.778, 13.265], [8.483, 7.932, 8.684], [5.533, 1.108, 12.981], [4.455, 5.193, 6.189], [5.246, 6.572, 5.826], [1.819, 4.564, 6.553], [6.672, 1.162, 14.106], [4.248, 5.209, 7.846], [3.926, 1.263, 13.021], [1.061, 3.446, 10.594], [1.647, 4.768, 13.344], [0.116, 4.569, 11.266], [0.328, 7.123, 9.149], [4.118, 7.466, 11.352], [8.409, 9.698, 12.603], [2.576, 3.885, 11.019], [0.644, 3.569, 9.057], [4.739, 2.2, 7.903], [10.146, 8.079, 6.775], [4.772, 8.794, 7.164], [8.185, 6.401, 12.234], [6.522, 4.073, 8.238], [7.016, 1.912, 6.625], [3.622, 9.763, 9.342], [6.17, 6.789, 8.284], [7.524, 10.282, 11.362], [5.922, 2.996, 7.147], [5.887, 7.631, 6.911], [8.041, 1.062, 10.495], [8.675, 8.676, 7.259], [3.452, 0.359, 14.301], [8.685, 10.321, 7.308], [0.779, 2.027, 11.371], [0.257, 4.085, 6.45], [2.465, 3.141, 7.074], [9.699, 6.1, 13.123], [2.119, 8.528, 7.593], [7.323, 1.287, 9.074], [10.026, 3.853, 7.904], [3.101, 0.407, 7.007], [5.366, 3.873, 5.887], [5.06, 6.233, 11.618], [0.922, 7.451, 7.656], [8.239, 3.306, 12.809], [7.738, 4.763, 12.441], [9.201, 5.213, 8.304], [3.005, 4.182, 12.577], [5.405, 5.281, 10.328], [3.167, 1.871, 7.755], [7.318, 8.254, 6.421], [9.494, 2.279, 22.87], [8.14, 9.282, 24.33], [2.889, 5.778, 24.34], [8.139, 5.778, 24.332], [9.507, 5.777, 22.863], [6.838, 4.026, 23.969], [9.507, 9.28, 22.861], [6.788, 5.602, 20.581], [6.688, 0.822, 18.473], [6.729, 9.489, 20.297], [1.592, 7.528, 23.97], [6.844, 7.529, 23.961], [1.386, 5.872, 20.623], [8.081, 0.542, 22.38], [5.69, 2.281, 24.398], [0.032, 5.756, 19.09], [7.656, 7.559, 20.329], [2.831, 4.021, 22.389], [9.406, 9.428, 17.088], [1.585, 0.53, 23.977], [8.507, 6.97, 18.473], [3.961, 9.238, 20.713], [0.79, 7.577, 18.658], [9.282, 0.92, 18.623], [5.119, 9.196, 18.781], [0.437, 2.279, 24.4], [5.36, 4.026, 22.585], [5.309, 2.296, 19.238], [2.618, 4.171, 20.128], [4.255, 5.779, 22.868], [0.111, 4.026, 22.587], [5.699, 5.784, 24.39], [1.874, 2.199, 19.41], [9.22, 2.298, 20.81], [2.843, 7.531, 22.386], [5.359, 0.533, 22.585], [4.243, 2.28, 22.877], [3.592, 7.74, 18.618], [2.733, 0.449, 20.32], [3.938, 5.79, 20.606], [5.7, 9.277, 24.391], [4.105, 3.936, 18.773], [5.37, 7.53, 22.574], [9.269, 5.702, 20.696], [6.838, 0.532, 23.969], [6.672, 2.219, 20.684], [4.254, 9.28, 22.869], [0.016, 9.429, 18.793], [2.881, 2.282, 24.358], [2.49, 7.599, 20.267], [8.082, 4.02, 22.381], [7.99, 3.934, 20.293], [0.448, 5.782, 24.394], [1.423, 9.394, 20.424], [2.888, 9.282, 24.342], [3.934, 2.315, 20.803], [0.111, 0.533, 22.586], [2.83, 0.542, 22.391], [5.434, 5.526, 19.055], [5.924, 7.465, 19.412], [1.586, 4.026, 23.976], [8.131, 2.281, 24.349], [3.392, 1.845, 16.704], [0.122, 7.529, 22.577], [8.414, 2.007, 16.427], [8.094, 7.531, 22.376], [7.935, 0.637, 20.294], [7.851, 0.157, 16.983], [9.234, 9.27, 20.441], [0.447, 9.276, 24.393], [6.619, 3.838, 18.757], [6.728, 8.901, 17.344], [9.547, 2.484, 17.642], [4.217, 9.505, 16.765], [4.194, 0.568, 18.96], [10.227, 7.809, 15.095], [1.874, 7.611, 11.794], [0.6, 2.42, 16.834], [7.992, 7.178, 15.499], [4.179, 0.467, 15.909], [1.922, 1.71, 17.698], [5.977, 0.864, 15.584], [5.949, 6.172, 17.187], [3.09, 7.144, 16.388], [5.835, 7.913, 14.356], [1.596, 0.031, 18.119], [9.32, 3.961, 18.566], [7.358, 7.22, 17.093], [6.492, 6.75, 12.257], [1.512, 4.642, 18.494]]}, "run_times": ["melt and quench of 2 cells with the learned potential PET-MAD, 64 runs (162 atoms): 2,270 to 5,699 s each on 4 vCPUs (AMD EPYC, Intel Xeon).", "r²SCAN relaxation, 128 runs (162 atoms): 89 to 699 s each on 16 vCPUs (AMD EPYC, Intel Xeon).", "HSE06 single point, 4 runs (162 atoms): 408 to 1,136 s each on 16 vCPUs (AMD EPYC, Intel Xeon)."]}